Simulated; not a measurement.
{"formula": "Ta5Al3C", "space_group": "P6_3/mcm", "property": "surface energy and work function", "of": {"face": "(1 0 -1 1)", "termination": "half a plane of TaAl, with TaAl at 0.36 Å and Ta2C at 1.04 Å beneath it as cut"}, "method": {"name": "r²SCAN on a slab", "program": "dft", "known_error": "In our r²SCAN tests, work functions were 0.2 eV too low on average and up to 0.7 (37 faces of 16 crystals), and five elements' mean surface energies within 21% of measurement; compounds' are untested."}, "notes": ["The surface stress is rough: in our test on one face of a metal, it went from 0.8 to 1.9 N/m with the mesh and the thickness.", "The cut leaves half of one plane on each side, and a face that ends in a whole plane can have very different values.", "The cut breaks 27.1 Ta–Al (2.70 to 2.99 Å), 27.1 Ta–Ta (2.66 to 3.33 Å), 4.5 Al–Al (3.01 Å) and 4.5 Ta–C (2.24 Å) bonds per nm², for the two new faces together.", "The slab is bare and stoichiometric. A learned potential (PET-OMat) chose its cut and starting positions, from which r²SCAN relaxed it. A reconstruction may have been missed, and no other thickness was tried.", "The values leave out spin–orbit coupling."], "values": {"surface_energy_J_per_m2": 2.71, "work_function_eV": 4.28, "tensile_surface_stress_averaged_over_directions_N_per_m": 2.5, "outer_atoms_move_out_from_slab_middle_A": {"Ta": -0.44, "Al": 0.13}}, "structure": {"cell": {"a": 7.762, "c": 5.315}, "sites": [["Ta", "4d", "1/3", "2/3", 0], ["Ta", "6g", 0.2323, 0, 0.25], ["Al", "6g", 0.5914, 0, 0.25], ["C", "2b", 0, 0, 0]], "relaxed_in": "r²SCAN", "starting_structure": "a calculated one from the Materials Project", "slab": {"atoms": 108, "thickness_A": 12.5, "surface_cell": {"a": 7.76, "b": 17.14, "gamma": 90.0}}}, "ground_state": {"method": "r²SCAN", "program": "dft", "energy_above_hull_meV_per_atom": 42, "magnetic_order": "none"}, "notes_on_the_results": {"notes": ["Another cut of this face gives 2.67 J/m², as the mean of its two sides.", "Another cut of this face gives 2.71 J/m², as the mean of its two sides."]}, "run_times": {"this_property": ["The learned potential PET-OMat, first guess at the structure, which DFT may not use (18 atoms): 11 s on 4 vCPUs (AMD EPYC).", "The learned potential PET-OMat, screening and relaxations of candidate slabs, 3 runs (at most 112 atoms): from 62 s (1 face) to 3.8 min (12 faces) on 16 vCPUs, summing to 6.7 min.", "r²SCAN relaxation in a fixed cell, 2 runs (cell with vacuum): 15 s (36 atoms, 35 k-points, 4 steps) and 3.5 min (54 atoms, 20 k-points, 13 steps) on 16 vCPUs (AMD EPYC).", "r²SCAN single point, 2 runs (cell with vacuum): 3 s (36 atoms, 77 k-points) and 6 s (54 atoms, 42 k-points) on one H100 GPU.", "r²SCAN single point (18 atoms, 770 k-points): 2.5 min on 4 vCPUs (Intel Xeon Platinum 8375C).", "r²SCAN single point (18 atoms, 672 k-points): 41 s on 16 vCPUs (Intel Xeon).", "r²SCAN relaxation in a fixed cell, 4 runs (cell with vacuum): from 22 s (36 atoms, 25 k-points, 6 steps) to 9.1 min (108 atoms, 15 k-points, 12 steps) on 16 vCPUs (Intel Xeon), summing to 22 min.", "r²SCAN single point, 7 runs: from 10 s (18 atoms, 637 k-points) to 6.3 min (108 atoms, 28 k-points, cell with vacuum) on 16 vCPUs (Intel Xeon), summing to 15 min.", "Together these used 13 vCPU-hours and 9 s of an H100.", "These runs were for 6 cuts of its faces together."]}}